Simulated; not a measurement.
{"formula": "Bi3InSe6", "space_group": "Cmc2_1", "property": "electronic permittivity and Born charges", "method": {"name": "HSE06 perturbation theory, with the ions held, on the structure from r²SCAN+rVV10", "program": "dft", "known_error": "In our tests of HSE06 on 19 crystals without moments, the electronic permittivity was typically 2% from the measured one, and at worst 35% too low."}, "notes": ["The indices and the reflectance, at normal incidence, hold well below the gap and above the vibrations, and the polarisability is by Clausius and Mossotti's relation. A single permittivity is a mean over directions, and the single index and the reflectance follow from the mean electronic permittivity. The principal indices are listed lowest first, and the birefringence is their spread.", "Tensors have x along a and y in the plane of a and b, and a Born tensor is that of the atom at its site's listed position, with a row for each direction of the field. An element's sites are numbered in the structure's order.", "The structure's stability wasn't tested in HSE06.", "The values leave out spin–orbit coupling.", "The remaining notes are on the crystal's structure and ground state.", "Without spin–orbit coupling, the gap in r²SCAN+rVV10 of a compound of Pb, Bi or Po can be far wider than the real one, as it is in PbTe and Bi₂Te₃.", "With spin–orbit coupling a gap in r²SCAN+rVV10 is usually too narrow, so it needn't be nearer the real one than the gap without."], "caution": "Some of these results are doubtful; see the notes after them.", "values": {"electronic_permittivity": 14.0, "refractive_index": 3.74, "principal_refractive_indices": [3.642, 3.686, 3.889], "birefringence": 0.247, "reflectance_below_the_gap": 0.334, "electronic_polarisability_Å3_per_formula_unit": 55.3, "electronic_permittivity_tensor": [[15.1, 0, 0], [0, 13.3, 0], [0, 0, 13.6]], "born_charges_e": [{"site": "Bi1", "mean": 5.83, "tensor": [[7.44, 0, 0], [0, 5.1, -0.33], [0, -0.74, 4.96]]}, {"site": "Bi2", "mean": 6.41, "tensor": [[7.41, 0.5, 0.35], [0.21, 6.14, -0.32], [0.59, -0.11, 5.69]]}, {"site": "In", "mean": 2.85, "tensor": [[2.12, 0, 0], [0, 2.49, -0.39], [0, 0.1, 3.94]]}, {"site": "Se1", "mean": -3.26, "tensor": [[-3.26, 0, 0], [0, -3.07, -0.06], [0, 0.4, -3.46]]}, {"site": "Se2", "mean": -4.01, "tensor": [[-4.88, 0, 0], [0, -3.64, 1.4], [0, 1.14, -3.5]]}, {"site": "Se3", "mean": -3.73, "tensor": [[-4.83, -0.26, -1.07], [-0.09, -2.56, -0.29], [-0.83, -0.28, -3.82]]}, {"site": "Se4", "mean": -3.38, "tensor": [[-3.3, 0.58, 1.19], [0.59, -4.02, -0.97], [1.13, -0.67, -2.84]]}]}, "structure": {"cell": {"a": 11.509, "b": 14.255, "c": 6.956}, "sites": [["Bi", "4a", 0, 0.0972, 0], ["Bi", "8b", 0.1865, 0.3999, 0.098], ["In", "4a", 0, 0.3011, 0.6267], ["Se", "4a", 0, 0.2769, 0.2638], ["Se", "4a", 0, 0.4642, 0.793], ["Se", "8b", 0.1627, 0.0338, 0.2977], ["Se", "8b", 0.1721, 0.2281, 0.8206]], "relaxed_in": "r²SCAN+rVV10", "starting_structure": "a calculated one from the Alexandria database"}, "ground_state": {"method": "r²SCAN+rVV10", "program": "dft", "energy_above_hull_meV_per_atom": 68, "magnetic_order": "none"}, "notes_on_the_results": {"notes": ["Those differ slightly, which adds to the error of any difference between the runs, and can by itself fail a check.", "The field's first k-mesh was too coarse, so HSE06's response is from a finer one.", "Where the gap without exact exchange is narrow or closed, as it is here, HSE06's electronic permittivity can be far off. In our test on PbS, as HSE06 relaxed it, it was 24% too low.", "The remaining notes are on the crystal's structure and ground state.", "Another structure of this formula, one from the Materials Project in space group R3m, lies 64 meV per atom below the crystal.", "The ground state's band edges weren't searched for again with spin–orbit coupling, so its gap with that may be too wide."]}, "run_times": {"this_property": ["HSE06 single point (20 atoms, 16 k-points): 1.9 min on 16 vCPUs (Intel Xeon).", "HSE06 DFPT permittivity and Born charges with their ground state (20 atoms, 16 k-points): 23 min on 32 vCPUs (AMD EPYC).", "r²SCAN DFPT permittivity and Born charges with their ground state (20 atoms, 16 k-points): 3.1 min on 16 vCPUs (AMD EPYC).", "r²SCAN DFPT permittivity and Born charges with their ground state (20 atoms, 48 k-points, 150-point k-mesh for the density and further k-points of its own for the field's response): 8.6 min on 16 vCPUs (Intel Xeon).", "HSE06 DFPT permittivity and Born charges with their ground state (20 atoms, 54 k-points, further k-points of its own for the field's response): 30 min on 32 vCPUs (AMD EPYC).", "Together these used 32 vCPU-hours."]}}